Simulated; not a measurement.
{"formula": "CaAu5Ge2", "space_group": "Immm", "property": "relaxed structure and formation energy", "method": {"name": "r²SCAN", "program": "dft", "known_error": "On alloys and other crystals with few anions or none in our tests, it missed measured formation enthalpies by 0.05 eV per atom and volumes by 1.5% on average. Its competing phases and elements may have used any of our builds. Put on one zero, their energies agreed within 0.13 meV per atom in nine of ten, but about one magnetic run in fifty ended in another state."}, "notes": ["A learned potential took the relaxation's first steps, and DFT finished it. No distortion of lower symmetry was looked for, except any that an order of spins or orbitals brings, so the crystal may be unstable against one.", "The values with spin–orbit coupling rest on a further run, with no atom moved. All the others leave it out.", "The hull is built from a list of measured and predicted phases of these elements, in the same method. Most of those were relaxed by a learned potential and then loosely by DFT, which in a few left the potential's cell as it was.", "In our tests the cohesive energies of 22 transition metals missed by 0.4 eV per atom on average, and a compound carries its elements' errors in proportion.", "The states at the Fermi level are averaged over about 0.1 eV.", "A label such as Au1 counts that element's sites, in the structure's order.", "The formation energy is relative to fcc Ca, fcc Au and diamond Ge.", "Our list of phases has no other structure of this formula, so none was compared."], "caution": "Some of these results are doubtful; see the notes after them.", "structure": {"cell": {"a": 4.275, "b": 7.26, "c": 10.308}, "sites": [["Ca", "2a", 0, 0, 0], ["Au", "2d", 0.5, 0, 0.5], ["Au", "8l", 0, 0.2012, 0.3628], ["Ge", "4j", 0.5, 0, 0.2514]], "relaxed_in": "r²SCAN", "before_relaxation": {"source": "a calculated one from the Alexandria database", "space_group": "Immm", "cell": {"a": 4.307, "b": 7.333, "c": 10.475}, "sites": [["Ca", "2a", 0, 0, 0], ["Au", "2d", 0.5, 0, 0.5], ["Au", "8l", 0, 0.2023, 0.3634], ["Ge", "4j", 0.5, 0, 0.2531]]}}, "values": {"formation_energy_eV_per_atom": -0.269, "energy_above_hull_meV_per_atom": 66, "cohesive_energy_eV_per_atom": 3.64, "band_gap_eV": 0.0, "states_at_fermi_level_per_eV_per_atom": 0.29, "unenhanced_sommerfeld_coefficient_mJ_per_K2_per_mol_of_atoms": 0.68, "density_g_per_cm3": 12.15, "volume_Å3_per_atom": 20.0, "magnetic_order": "none", "formation_energy_with_spin_orbit_eV_per_atom": -0.276, "band_gap_with_spin_orbit_eV": 0.0, "states_at_fermi_level_with_spin_orbit_per_eV_per_atom": 0.3, "dimensions_of_bonding": 3, "is_polar": false, "nearest_neighbours_Å": {"Au–Ge": 2.47, "Ca–Au": 3.36}, "neighbours": {"Ca": "10 Au (8 at 3.36 and 2 at 3.63 Å) and 4 Ge at 3.36 Å", "Au1": "2 Ge at 2.56 Å (180° apart), 8 Au at 2.95 Å and 2 Ca at 3.63 Å", "Au2": "3 Ge (1 at 2.47 and 2 at 2.83 Å), 6 Au at 2.83 to 3.24 Å and 2 Ca at 3.36 Å", "Ge": "7 Au (2 at 2.47, 1 at 2.56 and 4 at 2.83 Å) and 2 Ca at 3.36 Å"}, "lowest_mixture_of_other_formulas": [{"formula": "CaAu6", "space_group": "C2/c", "share_of_atoms": 0.583, "formation_energy_eV_per_atom": -0.388, "structure_is_from": "OQMD"}, {"formula": "Ge", "share_of_atoms": 0.222}, {"formula": "Ca3Au9Ge2", "space_group": "Pnnm", "share_of_atoms": 0.194, "formation_energy_eV_per_atom": -0.557, "structure_is_from": "the Materials Project"}], "energy_above_that_mixture_meV_per_atom": 66}, "notes_on_the_results": {"notes": ["In a separate calculation of its elastic constants at 0 K, a strain lowered the structure's energy, so it came out mechanically unstable. These values are for it undistorted.", "No lower state came from starting with parallel spins."]}, "run_times": {"relaxation_and_ground_state": ["The learned potential PET-MAD, first guess at the structure, which DFT may not use (8 atoms): 14 s on 4 vCPUs (AMD EPYC).", "r²SCAN single point, 5 runs (8 atoms): from 11 s (256 k-points, light settings) to 24 s (576 k-points) on 4 vCPUs (AMD EPYC), summing to 87 s.", "r²SCAN relaxation (8 atoms, 288 k-points, 6 steps): 11 s on 16 vCPUs (AMD EPYC).", "r²SCAN single point with band energies (8 atoms, 288 k-points, bands at 228 k-points): 13 s on 16 vCPUs (AMD EPYC).", "r²SCAN single point with density of states (8 atoms, 135 k-points, 1,080-point k-mesh for the density of states): 12 s on 16 vCPUs (AMD EPYC).", "r²SCAN+SOC single point with density of states (8 atoms, 135 k-points, 1,080-point k-mesh for the density of states): 30 s on 16 vCPUs (AMD EPYC).", "Together these used 24 vCPU-minutes."]}}